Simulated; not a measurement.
{"formula": "ScUSe3", "space_group": "Cmcm", "property": "magnetic ground state among collinear orders", "method": {"name": "r²SCAN", "program": "dft", "known_error": "On compounds of Ce, Yb and the actinides in our tests, it told rightly whether a magnet has a net moment or is an antiferromagnet in 29 of 41, and gave moments to 30 of 43 that have no magnetic order. Its competing phases and elements may have used any of our builds. Put on one zero, their energies agreed within 0.13 meV per atom in nine of ten, but about one magnetic run in fifty ended in another state."}, "notes": ["The moments are spins alone, and a site's is that within a sphere whose radius is about 0.4 of its atom's shortest bond.", "A label such as Se1 counts that element's sites, in the structure's order.", "The values with spin–orbit coupling rest on a further run, with no atom moved and the spins started along c. All the others leave it out. A small change in an actinide's spin doesn't show that the coupling matters little.", "A partly filled 5f shell has several states in r²SCAN, and a calculation can end in one that is up to 0.1 eV per atom above the lowest, with another gap and another ranking of the magnetic orders.", "The moments on uranium are the spins alone, without the orbital moment, which opposes the spin and is usually as large or larger. The real moments on uranium, and their order, may be quite different, or they may vanish.", "r²SCAN puts the filled 5f levels of uranium too high and the empty ones too low, which can close a gap.", "The ground state's band edges weren't searched for again with spin–orbit coupling, so its gap with that may be too wide. The ground state's two gaps alone don't show whether spin–orbit coupling has inverted the bands.", "r²SCAN can give a metal moments that are too large, or that the real one lacks, and can choose the wrong order."], "caution": "Some of these results are doubtful; see the notes after them.", "values": {"magnetic_order": "antiferromagnetic", "kind_of_order_is_decided_in_this_method": true, "net_moment_μB_per_formula_unit": 0.0, "site_moments_μB": {"U": [2.58, -2.58], "Se1": [0.03, -0.03]}, "with_spin_orbit": {"sizes_of_spin_moments_μB": {"U": 2.44}}, "without_it_on_the_same_k_points": {"sizes_of_spin_moments_μB": {"U": 2.58}}, "list_of_orders": [{"order": "the ground state's order (spins opposed in none of the U–U pairs at 3.92 Å, none at 5.23 Å and all at 6.69 Å)", "energy_meV_per_magnetic_atom": -4.0}, {"order": "spins opposed in none of the U–U pairs at 3.92 Å, all at 5.23 Å and none at 6.69 Å", "energy_meV_per_magnetic_atom": -1.2}, {"order": "spins opposed in none of the U–U pairs at 3.92 Å, half at 5.23 Å and all at 6.69 Å", "energy_meV_per_magnetic_atom": -0.4}, {"order": "parallel spins", "energy_meV_per_magnetic_atom": 0}, {"order": "spins opposed in all of the U–U pairs at 3.92 Å, half at 5.23 Å and half at 6.69 Å", "energy_meV_per_magnetic_atom": 58}]}, "structure": {"cell": {"a": 3.924, "b": 12.783, "c": 9.696}, "sites": [["Sc", "4a", 0, 0, 0], ["U", "4c", 0, 0.2519, 0.25], ["Se", "4c", 0, 0.9204, 0.25], ["Se", "8f", 0, 0.3588, 0.5592]], "relaxed_in": "r²SCAN", "starting_structure": "a calculated one from the Open Quantum Materials Database"}, "ground_state": {"method": "r²SCAN", "program": "dft", "energy_above_hull_meV_per_atom": 0}, "notes_on_the_results": {"notes": ["By their coarse meshes of k-points, the list's energies can be several meV off.", "Spins are parallel out to 5.23 Å, and opposed in all of the U–U pairs at 6.69 Å and in none at 7.63 Å. The spins form alternating (010) layers, 6.4 Å apart.", "This is the lowest state found from nine collinear starts. The list's distances and energies, per U, are from rougher runs with fewer k-points, on the structure relaxed from parallel spins. With the full k-points, and relaxed only where that promised a gain, this state lies 4.7 meV per U below parallel spins. Relaxing this order promised next to no gain, so its structure is the one to which the parallel start relaxed. The list leaves out further states, from 0.0 up.", "The ground state's bands, in r²SCAN, touch or overlap only slightly, and that functional can close a real gap."]}}